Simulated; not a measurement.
{"step": "Rh(CH2CHCH2)(CO)2* → Rh(CH2CHCH2)(CO)* + CO*", "covered_by": "CO*, 8 in the cell, or 7.9 a nm²", "face": "Rh(111)", "about": "Part of a network of reactions for the thermal atomic layer deposition of Rh on itself. The slab was cut from the crystal at rev-vdW-DF2's lattice (a = 3.811 Å), and is 6.6 Å thick, with its lowest 50% of atoms held. In rev-vdW-DF2's tests of this slab with Cl, CO and an adatom, a finer k-mesh than the energies' moved an energy of adsorption by up to 0.01 eV (0.6%), a wider cell (where the site was the same) by 0.04 eV (2.1%), and more held layers by 0.06 eV (3.0%), where the percentages are of those energies' mean size. The clean slab has no moment in rev-vdW-DF2, but r²SCAN+rVV10 has a magnetic state that is 3 meV an atom lower, which isn't used.", "method": "Plane-wave PAW DFT in our DFT code. rev-vdW-DF2 made the structures and vibrations, from starts that learned potentials proposed, and r²SCAN+rVV10, optB88-vdW and RPBE are single points on those structures. optB88-vdW is close kin to rev-vdW-DF2, so their agreement shows little. RPBE has no dispersion, so it binds large fragments too weakly, to the slab and to each other. A star marks what is adsorbed. Energies are electronic, with no zero-point energy unless they say so. PET-MAD ran with D3 dispersion. The slab is Rh64, with its lowest 32 atoms held, in a cell of 1.01 nm² by 25 Å, with a dipole correction. Its k-mesh is 2×2 shifted for structures and 3×3 shifted for energies, which are extrapolated from a Gaussian smearing of 0.2 eV. Each energy had a search for lower electronic states. rev-vdW-DF2's also tested for a magnet, and the other methods have spin only where it found one. In a bond or a structure the slab's atoms are marked (s) and the layer's (l), and z is from the slab's highest atom under the layer alone. Atoms count as bonded within 1.22 times the sum of their covalent radii plus 0.1 Å, and hollows of different stacking aren't told apart. Wavenumbers are with the slab held still, so by the reduced mass the stretch of a bond to one of its atoms is too low, by up to about half where that atom is much the lighter. The layer is held still too, so the stretch of a heavy atom's bond to one of its light atoms can be several times too low. The layer's copies are spectators, and whatever the equation names is added to them. Every structure has that same count, which stay whole on the slab but are arranged anew, and its energy is taken against the layer alone, as its own search arranged it, which needn't be the lowest way. What is added can squeeze the spectators into the rest of a small cell, which can cost more than on a wide face at this coverage. Only a metal atom that is added, bare or in a complex, may bond to spectators, and not if one of its ligands is their like. Any other bond to one counts as another species, and so as another step. Whether such a layer would form, or last at a process's temperature, isn't tested here. Each reactant and product is at its lowest found, in a cell of its own with the whole layer. But Rh(CH2CHCH2)(CO)2* was sought by landing the free molecule, so a lower form may lie behind a barrier. A path may pass through such a form, and the values still count from the given one.", "the_layer_alone_in_rev-vdW-DF2": {"copies_by_their_bonds": {"C to 3 Rh": 8}}, "search": "The learned potential PET-MAD began 18 scans and 40 guesses with the bonds half made, tried tops in 80 further arrangements of the spectators, and refined the lowest. A further search put DFT's top on the clean face among the spectators. DFT tried only the lowest few paths, and a lower one may exist. Moves between sites, of the spectators too, are taken to be faster than the step.", "known_errors": ["Against 15 barriers of small molecules on Ru, Rh, Ir and NiAl, derived from measurements (three are those of functionals that match molecular beams, one of them RPBE), the mean absolute error was 0.41 eV (46% of the mean size) in rev-vdW-DF2, 0.50 (55%) in r²SCAN+rVV10, 0.35 (39%) in optB88-vdW and 0.16 (18%) in RPBE. On average rev-vdW-DF2 put the 7 from the gas 0.56 eV (77%) too low, the 5 splittings on the surface 0.29 eV (31%) too low and the 3 recombinations 0.28 eV (22%) too high. In rev-vdW-DF2, 29 differences between them of over 0.2 eV (0.87 on average) were 58% off, and 86% had the right sign. So rev-vdW-DF2 missed our pass mark (0.2 eV and 25%, with differences under 50% off and 85% right in sign). RPBE met it. Trends between faces are barely tested. No measured case had a halogen, a precursor or a large ligand, or was on Mo or a silicide.", "In all 26 whole reactions that were checked against tabulated enthalpies (of metal halides, carbonyls and RuO₄), all four methods put the way from the gaseous precursor to the film too far uphill, by a mean 1.6 to 1.9 eV a molecule (47% to 57% of the mean size). Their spread doesn't show this error, and how it's shared among the steps is unknown.", "That check is of clean faces. Among spectators only two values were checked, water's binding among O on Ru and CO's barrier to burning among O on Rh (with 0.44 of a layer, against the measured 0.5), and the mean absolute error was 0.18 eV (20% of the mean size) in rev-vdW-DF2, 0.33 (37%) in r²SCAN+rVV10, 0.18 (21%) in optB88-vdW and 0.27 (30%) in RPBE. These are too few for a pass.", "A lower arrangement may exist. A fragment that is no step's reactant has seldom had such a start.", "Of 161 random states and tops on covered faces, a search twice as long from another seed found one lower by over 0.1 eV for 29 (18%), by 1.12 eV at most, and only a higher one for 25. It found one for 1 of the 2 that had none.", "In 14 random cases with no spin in the narrower cells, VASP's r²SCAN+rVV10 gave the saddles' heights over their two ends within 0.008 eV of this program's on average (1.0% of their mean size), and 0.04 eV at worst."], "outcome": "The top is a saddle that was converged on DFT's forces, with a negative curvature along its mode. DFT relaxations from its two sides gave the structures before and after it. Those could stop at 0.05 eV/Å, so either may be a shelf and no true minimum.", "top_above_the_reactants_eV": {"covered": {"optB88-vdW": 0.36, "RPBE": 0.45}, "clean": {"rev-vdW-DF2": 0.25, "r²SCAN+rVV10": 0.24, "optB88-vdW": 0.26, "RPBE": 0.22}}, "top_above_the_free_molecule_eV": {"covered": {"rev-vdW-DF2": -1.8, "r²SCAN+rVV10": -2.44, "optB88-vdW": -1.85, "RPBE": 0.94, "range": "3.38 eV, 192% of their mean size (0.64 eV without RPBE)", "signs": "differ, but only by RPBE's"}, "clean": {"rev-vdW-DF2": -3.01, "r²SCAN+rVV10": -3.54, "optB88-vdW": -2.99, "RPBE": -1.41}}, "rise_of_the_top_from_the_clean_face_eV": {"r²SCAN+rVV10": 1.1, "optB88-vdW": 1.14, "RPBE": 2.35, "signs": "agree"}, "entrance": "PET-MAD pressed the molecule through the layer onto the slab and lifted it off in several ways, and DFT relaxed only the highest point of the lowest one or two, with the height of its centre held and springs that keep its bonds from stretching far, which can raise it. A point whose layer then moved by over 0.8 Å is passed over, so the easiest way in may be lower. It lay 1.9 Å from the slab, and at -0.41 eV against the free molecule in rev-vdW-DF2. So no clear barrier over the gas was seen, but the potential may hide one further in. The layer moved by up to 0.4 Å in that relaxation, so a point further in may lie higher.", "rates": {"about": "By transition-state theory, at kT/h over the highest in free energy of the top and the two sides, with no tunnelling, diffusion or count of equivalent paths. Where two fragments meet, a constant is per site, and is to be multiplied by both coverages. The adsorbate's atoms vibrate harmonically on a rigid slab, with imaginary modes and those under 50 cm⁻¹ raised to that, which understates the entropy of what is loosely bound. They leave out the layer's own vibrations and the entropy of its arrangements. The products apart have no energy here, so no rise to them is counted.", "°C": [200, 300, 400], "forward": {"rev-vdW-DF2_zero_point_change_to_the_top_eV": -0.05, "rev-vdW-DF2_prefactor_over_the_top_at_300_°C_per_s": "7.8e+12", "log10_rate_constant_per_s": {"rev-vdW-DF2": [9.3, 9.9, 10.4], "r²SCAN+rVV10": [9.3, 9.9, 10.4], "optB88-vdW": [9.5, 10.2, 10.6], "RPBE": [8.6, 9.3, 9.9], "range": [0.9, 0.9, 0.7], "range_without_RPBE": [0.2, 0.3, 0.2]}}, "from_the_gas": {"about": "Of an ideal gas that is trapped at every collision, and then either leaves or takes this step, on 15 sites a nm². It assumes a free way to where the path begins, which may be a ready hole in the layer, so the real chance may be orders of magnitude lower.", "collisions_per_site_and_s_at_10_Pa": [5700.0, 5200.0, 4800.0], "log10_chance_per_collision_if_the_way_in_is_free": {"rev-vdW-DF2": [0.0, 0.0, 0.0], "r²SCAN+rVV10": [0.0, 0.0, 0.0], "optB88-vdW": [0.0, 0.0, 0.0], "RPBE": [-17.7, -15.8, -14.4], "range": [17.7, 15.8, 14.4], "range_without_RPBE": [0.0, 0.0, 0.0]}}}, "in_rev-vdW-DF2": {"apart": {"Rh(CH2CHCH2)(CO)2*": "Rh to 3 Rh; C to 1 Rh (×2)"}, "along_the_path": {"before": {"eV_against_the_top_on_the_structures_mesh": -0.09, "parting_Rh1–O13_Å": 2.38, "bonded": "Rh to 3 Rh; C to 1 Rh; C to 3 Rh"}, "top": {"eV_against_the_top_on_the_structures_mesh": 0.0, "parting_Rh1–O13_Å": 3.18, "bonded": "Rh to 3 Rh; C to 1 Rh; C to 3 Rh"}, "after": {"eV_against_the_top_on_the_structures_mesh": -0.18, "parting_Rh1–O13_Å": 3.99, "bonded": "Rh to 3 Rh; C to 1 Rh; C to 3 Rh"}}, "at_the_top": {"bonds_to_the_slab_Å": {"Rh1–Rh(s)": [2.64, 2.75, 2.76], "C10–Rh(s)": [2.04], "C12–Rh(s)": [2.1, 2.11, 2.13]}, "own_bonds_Å": {"Rh1–C2": 2.23, "Rh1–C5": 2.14, "C2–C5": 1.41, "Rh1–C7": 2.18, "C5–C7": 1.42, "Rh1–C10": 1.92, "C10–O11": 1.18, "C12–O13": 1.18}, "bader_charge_e": 0.13, "bader_charges_e": {"C2": -0.07, "C5": -0.06, "C7": -0.09, "C10": 0.87, "O11": -1.07, "C12": 0.77, "O13": -1.05}, "work_function_eV": {"the_layer_alone": 7.17, "with_it": 6.06}, "wavenumbers_cm-1": "38i 75 84 93 111 142 154 173 191 230 308 327 341 351 365 378 396 453 493 518 730 762 907 947 974 978 1012 1203 1217 1388 1462 1489 1768 1816 3042 3053 3059 3135 3152", "to_the_nearest_spectators_Å": ["H6–O(l) 2.46", "C12–C(l) 2.96", "C12–C(l) 2.97"], "structure_Å": "Rh1 0.00 0.00 2.18; C2 -0.19 -0.48 4.35; H3 -1.14 0.00 4.61; H4 -0.10 -1.54 4.58; C5 0.96 0.28 4.07; H6 1.94 -0.21 4.07; C7 0.81 1.56 3.48; H8 1.69 2.08 3.11; H9 -0.05 2.19 3.71; C10 -1.75 0.77 2.06; O11 -2.54 1.18 2.83; C12 -1.69 -2.61 1.43; O13 -1.73 -2.63 2.62; Rh(s) -0.30 -1.78 0.09; Rh(s) -1.62 0.58 0.04; Rh(s) 1.06 0.60 -0.16; Rh(s) -1.67 -4.11 -0.03; Rh(s) -2.98 -1.78 -0.04; O(l) 3.66 -1.16 2.59; C(l) -4.21 -1.05 1.41; C(l) -1.90 -5.57 1.38"}}, "notes": ["In RPBE the reactant lies above the free molecule at this structure, so barriers and rates from that state mean little there."], "run_times": ["a search for a fragment's layers with the learned potential PET-MAD (104 atoms): 1,546 s on 16 vCPUs (AMD EPYC).", "anneals by molecular dynamics, and relaxations with a learned potential, and not DFT (80 atoms): 103 s on one shared H100.", "relaxations with a learned potential, and not DFT (80 atoms): 1 s on one shared H100.", "rev-vdW-DF2 relaxation of a slab in our DFT code, 4 runs (80 atoms): 43 to 122 s each on 16 vCPUs (AMD EPYC).", "rev-vdW-DF2 single point on a slab in our DFT code, with a search for lower electronic states, 3 runs (80 to 93 atoms): 28 to 359 s each on 16 vCPUs (AMD EPYC).", "a search for a fragment's poses with the learned potential PET-MAD (77 atoms): 1,433 s on 16 vCPUs (AMD EPYC).", "a search for a step's saddles with the learned potential PET-MAD, 3 runs (77 to 93 atoms): 587 to 1,738 s each on 16 vCPUs (AMD EPYC).", "a search for a fragment's poses among spectators with the learned potential PET-MAD (93 atoms): 769 s on 16 vCPUs (AMD EPYC).", "rev-vdW-DF2 search for a saddle and its ends in our DFT code, with the learned potential PET-MAD choosing the steps, 5 runs (93 atoms): 341 to 1,901 s each on 16 vCPUs (AMD EPYC, Intel Xeon).", "r²SCAN+rVV10 single point on a slab in our DFT code, with a search for lower electronic states, 2 runs (80 to 93 atoms): 123 to 219 s each on 16 vCPUs (AMD EPYC, Intel Xeon).", "optB88-vdW single point on a slab in our DFT code, with a search for lower electronic states, 2 runs (80 to 93 atoms): 46 to 149 s each on 16 vCPUs (AMD EPYC, Intel Xeon).", "RPBE single point on a slab in our DFT code, with a search for lower electronic states, 2 runs (80 to 93 atoms): 36 to 42 s each on 16 vCPUs (AMD EPYC).", "rev-vdW-DF2 force constants of an adsorbate by finite differences in our DFT code, 3 runs (93 atoms): 522 to 1,206 s each on 16 vCPUs (Intel Xeon)."]}